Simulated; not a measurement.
{"formula": "C14H13ClO4", "space_group": "P-1", "property": "electric field gradients and quadrupole couplings", "method": {"name": "r²SCAN+rVV10", "program": "dft", "known_error": "In our tests on 74 crystals, 83 quadrupole couplings of various elements lay typically 10% from the measured ones, and within 25% four times in five, though small ones can be far off."}, "notes": ["The gradients are for atoms at rest. Vzz is the tensor's principal value of largest size. A coupling is the size of eQVzz/h, for the isotope's tabulated quadrupole moment Q (Stone, IAEA, INDC(NDS)-0833, 2021). A site's number counts its element's sites in the structure's order.", "Our tests had no ²H. Where water or a CH₃, NH₃ or NH₄ group turns, a measured coupling is an average, and can be far smaller.", "The remaining notes are on the crystal's structure and ground state.", "In a crystal of molecules, the gap in r²SCAN+rVV10 was typically 35 to 45% narrower than by G₀W₀ in our tests."], "caution": "Some of these results are doubtful; see the notes after them.", "structure": {"cell": {"a": 6.793, "b": 7.276, "c": 12.927, "alpha": 80.6, "beta": 76.17, "gamma": 84.78}, "sites": [["C", "2i", 0.0427, 0.0302, 0.12], ["C", "2i", 0.0528, 0.8434, 0.3862], ["C", "2i", 0.0888, 0.329, 0.1678], ["C", "2i", 0.1146, 0.6682, 0.7764], ["C", "2i", 0.1605, 0.9616, 0.8265], ["C", "2i", 0.1656, 0.1741, 0.1165], ["C", "2i", 0.2152, 0.4932, 0.146], ["C", "2i", 0.2397, 0.811, 0.7733], ["C", "2i", 0.2465, 0.5801, 0.0309], ["C", "2i", 0.2518, 0.4591, 0.3345], ["C", "2i", 0.264, 0.7603, 0.3872], ["C", "2i", 0.2832, 0.5595, 0.2228], ["C", "2i", 0.3553, 0.825, 0.4692], ["C", "2i", 0.4005, 0.729, 0.1995], ["H", "2i", -0.0055, 0.7943, 0.3247], ["H", "2i", 0.0475, 0.1967, 0.5352], ["H", "2i", 0.0582, 0.9949, 0.3686], ["H", "2i", 0.1056, 0.9134, 0.0782], ["H", "2i", 0.0976, 0.6217, 0.0129], ["H", "2i", 0.259, 0.0701, 0.8271], ["H", "2i", 0.2565, 0.7924, 0.5488], ["H", "2i", 0.3224, 0.1676, 0.0723], ["H", "2i", 0.312, 0.4731, 0.9798], ["H", "2i", 0.3416, 0.6984, 0.0097], ["H", "2i", 0.3674, 0.9756, 0.4498], ["H", "2i", 0.3981, 0.8022, 0.7313], ["H", "2i", 0.5049, 0.7559, 0.469], ["O", "2i", 0.2295, 0.2931, 0.359], ["O", "2i", 0.2639, 0.5595, 0.4112], ["O", "2i", 0.4006, 0.814, 0.2844], ["O", "2i", 0.4972, 0.2086, 0.8875], ["Cl", "2i", 0.2211, 0.4776, 0.713]], "relaxed_in": "r²SCAN+rVV10", "starting_structure": "a measured one from the Crystallography Open Database"}, "values": {"sites": {"C1": {"Vzz_1e21_V_per_m2": 2.93, "asymmetry": 0.11}, "C2": {"Vzz_1e21_V_per_m2": 1.19, "asymmetry": 0.3}, "C3": {"Vzz_1e21_V_per_m2": 1.72, "asymmetry": 0.71}, "C4": {"Vzz_1e21_V_per_m2": -3.26, "asymmetry": 0.91}, "C5": {"Vzz_1e21_V_per_m2": 3.35, "asymmetry": 0.14}, "C6": {"Vzz_1e21_V_per_m2": 2.94, "asymmetry": 0.3}, "C7": {"Vzz_1e21_V_per_m2": 4.61, "asymmetry": 0.17}, "C8": {"Vzz_1e21_V_per_m2": 2.57, "asymmetry": 0.37}, "C9": {"Vzz_1e21_V_per_m2": 1.27, "asymmetry": 0.94}, "C10": {"Vzz_1e21_V_per_m2": -3.32, "asymmetry": 0.87}, "C11": {"Vzz_1e21_V_per_m2": -5.01, "asymmetry": 0.81}, "C12": {"Vzz_1e21_V_per_m2": -0.93, "asymmetry": 0.3}, "C13": {"Vzz_1e21_V_per_m2": 1.09, "asymmetry": 0.13}, "C14": {"Vzz_1e21_V_per_m2": -3.31, "asymmetry": 0.86}, "H1": {"Vzz_1e21_V_per_m2": 2.8, "asymmetry": 0.05, "isotope": "2H", "quadrupole_coupling_size_MHz": 0.194, "highest_NQR_line_MHz": 0.148}, "H2": {"Vzz_1e21_V_per_m2": 2.68, "asymmetry": 0.04, "isotope": "2H", "quadrupole_coupling_size_MHz": 0.185, "highest_NQR_line_MHz": 0.14}, "H3": {"Vzz_1e21_V_per_m2": 2.74, "asymmetry": 0.04, "isotope": "2H", "quadrupole_coupling_size_MHz": 0.19, "highest_NQR_line_MHz": 0.144}, "H4": {"Vzz_1e21_V_per_m2": 2.93, "asymmetry": 0.05, "isotope": "2H", "quadrupole_coupling_size_MHz": 0.202, "highest_NQR_line_MHz": 0.154}, "H5": {"Vzz_1e21_V_per_m2": 2.71, "asymmetry": 0.03, "isotope": "2H", "quadrupole_coupling_size_MHz": 0.188, "highest_NQR_line_MHz": 0.142}, "H6": {"Vzz_1e21_V_per_m2": 2.81, "asymmetry": 0.06, "isotope": "2H", "quadrupole_coupling_size_MHz": 0.194, "highest_NQR_line_MHz": 0.148}, "H7": {"Vzz_1e21_V_per_m2": 2.82, "asymmetry": 0.04, "isotope": "2H", "quadrupole_coupling_size_MHz": 0.195, "highest_NQR_line_MHz": 0.148}, "H8": {"Vzz_1e21_V_per_m2": 2.83, "asymmetry": 0.08, "isotope": "2H", "quadrupole_coupling_size_MHz": 0.196, "highest_NQR_line_MHz": 0.15}, "H9": {"Vzz_1e21_V_per_m2": 2.65, "asymmetry": 0.04, "isotope": "2H", "quadrupole_coupling_size_MHz": 0.183, "highest_NQR_line_MHz": 0.139}, "H10": {"Vzz_1e21_V_per_m2": 2.81, "asymmetry": 0.02, "isotope": "2H", "quadrupole_coupling_size_MHz": 0.194, "highest_NQR_line_MHz": 0.146}, "H11": {"Vzz_1e21_V_per_m2": 2.77, "asymmetry": 0.04, "isotope": "2H", "quadrupole_coupling_size_MHz": 0.191, "highest_NQR_line_MHz": 0.145}, "H12": {"Vzz_1e21_V_per_m2": 2.81, "asymmetry": 0.07, "isotope": "2H", "quadrupole_coupling_size_MHz": 0.194, "highest_NQR_line_MHz": 0.149}, "H13": {"Vzz_1e21_V_per_m2": 2.77, "asymmetry": 0.04, "isotope": "2H", "quadrupole_coupling_size_MHz": 0.191, "highest_NQR_line_MHz": 0.145}, "O1": {"Vzz_1e21_V_per_m2": -14.9, "asymmetry": 0.04, "isotope": "17O", "quadrupole_coupling_size_MHz": 9.23, "highest_NQR_line_MHz": 2.77}, "O2": {"Vzz_1e21_V_per_m2": 15.5, "asymmetry": 0.46, "isotope": "17O", "quadrupole_coupling_size_MHz": 9.61, "highest_NQR_line_MHz": 2.78}, "O3": {"Vzz_1e21_V_per_m2": 15.5, "asymmetry": 0.46, "isotope": "17O", "quadrupole_coupling_size_MHz": 9.56, "highest_NQR_line_MHz": 2.76}, "O4": {"Vzz_1e21_V_per_m2": -14.8, "asymmetry": 0.07, "isotope": "17O", "quadrupole_coupling_size_MHz": 9.18, "highest_NQR_line_MHz": 2.75}, "Cl": {"Vzz_1e21_V_per_m2": 34.6, "asymmetry": 0.11, "Vzz_axis": "towards a neighbouring C", "isotope": "35Cl", "quadrupole_coupling_size_MHz": 68.4, "highest_NQR_line_MHz": 34.3}}}, "ground_state": {"method": "r²SCAN+rVV10", "program": "dft", "energy_above_hull_meV_per_atom": 219, "magnetic_order": "none"}, "notes_on_the_results": {"notes": ["By Löwdin's projections, Cl's p orbital along the axis of Vzz holds 1.28 electrons, and the two across it 1.93 each on average. These counts move charge from anions to cations, so they compare only between sites with like neighbours, and to about 0.03 electron. In our tests such counts followed large changes of a gradient, but not always those of about 10%.", "Where the asymmetry is near 1, Vzz's sign and axis say little.", "The remaining notes are on the crystal's structure and ground state.", "Its volume ends 6% smaller than in the measured structure from which it began. The calculation leaves out thermal and zero-point expansion."]}, "run_times": {"this_property": ["r²SCAN+rVV10 single point with electric field gradients (64 atoms, 80 k-points): 21 s on 16 vCPUs (AMD EPYC).", "r²SCAN+rVV10 single point (64 atoms, 80 k-points): 40 s on 16 vCPUs (AMD EPYC).", "Together these used 16 vCPU-minutes."]}}